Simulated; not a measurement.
{"formula": "Gd2CuO4", "space_group": "Cmce", "property": "electronic permittivity and Born charges", "method": {"name": "HSE06 perturbation theory, with the ions held, on the structure from r²SCAN, in its magnetic order and averaged over that order's domains", "program": "dft", "known_error": "In our tests of HSE06 on 15 magnetic insulators, beside four in which it gave no value or didn't finish, the electronic permittivity was typically 6% from the measured one, and no crystal's mean error was much over 10%, except in two compounds of Eu, whose values were 20 and 51% too high."}, "notes": ["The indices and the reflectance, at normal incidence, hold well below the gap and above the vibrations, and the polarisability is by Clausius and Mossotti's relation. A single permittivity is a mean over directions, and the single index and the reflectance follow from the mean electronic permittivity. The principal indices are listed lowest first, and the birefringence is their spread.", "Tensors have x along a and y in the plane of a and b, and a Born tensor is that of the atom at its site's listed position, with a row for each direction of the field. An element's sites are numbered in the structure's order.", "The structure's stability wasn't tested in HSE06.", "The remaining notes are on the crystal's structure and ground state.", "r²SCAN can choose the wrong magnetic order, or give one to a crystal that really has none."], "caution": "Some of these results are doubtful; see the notes after them.", "structure": {"cell": {"a": 11.949, "b": 5.494, "c": 5.493}, "sites": [["Gd", "8d", 0.3487, 0, 0], ["Cu", "4a", 0, 0, 0], ["O", "8e", 0.25, 0.2428, 0.25], ["O", "8f", 0, 0.2193, 0.7198]], "relaxed_in": "r²SCAN", "starting_structure": "a calculated one from the Open Quantum Materials Database"}, "values": {"electronic_permittivity": 4.66, "refractive_index": 2.16, "principal_refractive_indices": [1.986, 2.24, 2.243], "birefringence": 0.257, "reflectance_below_the_gap": 0.135, "electronic_polarisability_Å3_per_formula_unit": 11.8, "electronic_permittivity_tensor": [[3.94, 0, 0], [0, 5.02, 0], [0, 0, 5.03]], "born_charges_e": [{"site": "Gd", "mean": 3.88, "tensor": [[3.82, 0, 0], [0, 3.9, -0.1], [0, -0.05, 3.91]]}, {"site": "Cu", "mean": 1.96, "tensor": [[0.7, 0, 0], [0, 2.6, -0.12], [0, 0.12, 2.6]]}, {"site": "O1", "mean": -2.55, "tensor": [[-2.22, 0, 0.07], [0, -2.71, 0], [0.11, 0, -2.72]]}, {"site": "O2", "mean": -2.31, "tensor": [[-1.95, 0, 0], [0, -2.49, 0.35], [0, 0.35, -2.49]]}]}, "measured": ["Measured on Gd2CuO4 (I4/mmm): electronic permittivity 5.9 (single crystal, in the basal plane, 300 K, infrared reflectance)."], "ground_state": {"method": "r²SCAN", "program": "dft", "energy_above_hull_meV_per_atom": 0, "magnetic_order": "antiferromagnetic"}, "notes_on_the_results": {"notes": ["Where the gap without exact exchange is narrow or closed, as it is here, HSE06's electronic permittivity can be far off.", "The remaining notes are on the crystal's structure and ground state.", "Without a U, the gap in r²SCAN of a compound with moments on an open d shell can be several times too narrow."]}, "run_times": {"this_property": ["HSE06 single point (14 atoms, 48 k-points, spin-polarised): 66 s on 16 vCPUs (AMD EPYC).", "HSE06 DFPT permittivity and Born charges with their ground state (14 atoms, 48 k-points, spin-polarised): 21 min on 32 vCPUs (AMD EPYC).", "Together these used 12 vCPU-hours."]}}